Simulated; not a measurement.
{"material": "amorphous SiO₂/largely crystalline HfO₂ with an oxide layer of 50% Po and 50% Ta", "family": "dipole layers between amorphous silica and largely crystalline hafnia", "design": {"dopant": "Po", "codopant": "Ta", "share": 50}, "added_cations_1e14_per_cm2": {"Po": 3.63, "Ta": 3.63}, "method": "Learned potentials made this structure. NEP89 quenched the two films, and PET-MAD relaxed them, and then, with every mass set to 25 u, melted the middle of the stack at 5000 K, held it at 3200 K for 4.5 ps, cooled it to 1400 K in 9 ps and then to 100 K, and relaxed it. r²SCAN at 500 eV (PAW, Γ point, dipole correction) then relaxed it for up to 12 steps, towards 0.12 eV/Å. Atoms tagged 0 stayed where the potentials put them, and those tagged 2 moved as one body. The undoped stacks' and crystalline oxides' values were calculated beforehand in the DFT code, with the same PAW files. A threshold shift is the vacuum step of a blank, which is the same stack with a layer of HfO₂, less this stack's.", "check_against_measurements": "This method missed its check: for six elements, differences between mean shifts were 0.32 V off, where 0.25 was allowed and predicting no change gives 0.44. That supports a large change's direction, and not its size. The other quantities are unchecked. No measured shift was compared for Po.", "limits": "There is no silicon channel, gate metal or fixed charge, and the layer was put at the interface by hand. The potentials have no explicit long-range electrostatics. PET-MAD's energies favour large dipoles more than r²SCAN's do, so it probably exaggerates differences between layers. The slab's free faces can set its gap. The melt's height is fixed by an assumed volume for each oxide, which the added thickness mostly repeats.", "note": "This is one small glass. Its step scatters from glass to glass by 0.6 to 1.2 V, depending on the layer, so only the mean of many is a prediction. A state's shares are as the DFT code divides it among the atoms, and another division would give other shares.", "zero_of_the_shifts": "The blank only adds HfO₂ to HfO₂, which should shift nothing, yet its vacuum step lies 0.26 ± 0.05 V from that of the stack with no layer, for an unknown cause. So the zero of these shifts is unsure by about that much, and those from the blank were mostly more negative than the measured ones.", "threshold_shift_of_all_cells_V": {"mean": -0.796, "standard_error": 0.076, "cells": 125, "mean_from_the_stack_with_no_layer": -0.512}, "r2SCAN": {"vacuum_step_hafnia_less_silica_eV": -1.97, "slab_gap_eV": 3.431, "highest_filled_state_shares": {"O": 0.95, "Si": 0.03, "Hf": 0.0, "Po": 0.02, "Ta": 0.0}, "lowest_empty_state_shares": {"O": 0.43, "Si": 0.02, "Hf": 0.02, "Po": 0.4, "Ta": 0.13}, "threshold_shift_V": 0.542, "largest_force_left_eV_per_angstrom": 0.791, "dopants": {"Po": {"effective_coordination_number": 3.75, "oxygen_bond_angstrom": 2.093, "share_of_its_oxygens_on_Si": 0.56, "share_of_its_oxygens_on_Hf": 0.19}, "Ta": {"effective_coordination_number": 5.17, "oxygen_bond_angstrom": 1.959, "share_of_its_oxygens_on_Si": 0.33, "share_of_its_oxygens_on_Hf": 0.52}}, "Si_O_Si_bridges": 38, "oxygens_on_one_Si": 20, "O_O_bonds": 0}, "structure_from_the_learned_potentials": {"cell_angstrom": [10.5, 10.5, 30.0], "elements": "O Si Si Si O O O Si O O O Si Si O Si O Si Si Si O Si O O Si O O O Si Si O O O O O Si O O Si O O Si O O O O Si O O Si O O O O Si O Si O O O Si Si O O Si O O O O O O O O O O O O O O O Hf O O O Hf O O O Hf O O Hf O Hf O O O O Hf O O O Hf O O Hf O O Hf Hf Hf O O O Hf O Hf O O O O O Hf Hf Hf Hf O O O Hf Hf O O Hf O O O Hf Hf Hf O Hf O O O O O O Po O Po O O Ta O Ta O O Po O O O O Po O Ta Ta O O O O", "tags": "00111100000110111001000110100110001110100111110011010100111110001101111012212111111212121221211121122221122121122121221212122111122212221121222111111111111111111111111111", "positions_angstrom": [[3.377, 3.662, 6.04], [4.443, 4.417, 7.023], [7.236, 6.696, 9.155], [3.81, 0.582, 12.312], [8.802, 9.135, 14.748], [0.999, 0.116, 14.363], [4.053, 10.207, 8.488], [3.452, 9.07, 7.485], [10.32, 10.194, 5.853], [0.429, 7.787, 7.136], [9.6, 4.135, 7.351], [5.357, 8.773, 16.408], [4.948, 9.824, 9.84], [0.727, 4.237, 5.396], [4.87, 0.607, 14.916], [4.563, 0.471, 10.908], [1.753, 9.386, 13.646], [1.226, 7.245, 8.485], [0.24, 4.218, 8.47], [0.805, 8.93, 12.392], [5.361, 7.169, 6.968], [0.87, 9.965, 8.308], [9.397, 2.346, 5.362], [7.26, 4.535, 17.058], [0.823, 1.316, 10.094], [4.699, 8.564, 6.581], [8.616, 2.01, 11.475], [9.644, 3.925, 5.764], [10.428, 0.563, 8.983], [5.224, 9.529, 14.957], [9.13, 10.385, 9.603], [4.219, 6.012, 6.901], [7.773, 5.666, 7.995], [6.551, 6.678, 5.976], [1.593, 2.324, 11.116], [4.681, 4.308, 11.316], [9.96, 3.843, 9.878], [0.819, 9.331, 6.808], [4.815, 1.172, 13.415], [2.749, 7.837, 8.323], [1.814, 3.294, 6.242], [8.244, 7.921, 9.523], [2.567, 1.562, 12.101], [3.508, 1.325, 18.788], [8.622, 6.378, 14.295], [0.932, 7.478, 11.606], [6.019, 4.172, 6.631], [0.948, 5.666, 8.581], [7.925, 9.43, 10.066], [6.526, 9.964, 9.462], [9.992, 1.498, 7.73], [2.206, 6.711, 12.27], [1.41, 1.772, 5.832], [3.676, 4.365, 10.05], [2.364, 9.515, 6.357], [7.235, 5.285, 6.486], [4.646, 8.429, 10.595], [2.328, 3.524, 10.343], [0.838, 7.738, 10.012], [9.545, 3.349, 11.408], [9.622, 5.685, 13.213], [4.112, 3.984, 8.548], [5.928, 7.349, 8.496], [10.37, 1.303, 6.148], [6.69, 6.06, 10.544], [0.469, 2.954, 12.089], [1.483, 3.366, 7.84], [7.898, 9.544, 11.7], [3.869, 8.114, 16.715], [8.914, 4.469, 12.405], [3.538, 6.013, 9.993], [8.346, 4.826, 5.369], [10.309, 7.821, 16.599], [3.426, 5.306, 22.82], [10.425, 0.055, 22.817], [8.682, 1.366, 20.875], [6.925, 7.833, 22.63], [5.262, 3.898, 20.214], [3.315, 6.268, 19.092], [3.451, 7.872, 20.431], [6.993, 6.28, 19.206], [0.404, 5.166, 14.127], [10.435, 1.072, 19.053], [10.426, 3.832, 24.206], [1.749, 1.509, 20.86], [8.674, 2.538, 24.577], [3.01, 3.9, 18.769], [1.676, 1.168, 23.1], [3.493, 9.85, 20.262], [5.175, 7.79, 24.585], [3.426, 3.83, 24.203], [5.898, 1.531, 15.783], [5.178, 1.167, 23.1], [9.554, 1.88, 14.8], [1.699, 6.65, 20.974], [5.189, 8.288, 19.38], [3.424, 2.579, 22.616], [8.535, 0.208, 19.095], [8.989, 8.762, 19.352], [1.68, 4.978, 24.637], [3.426, 0.052, 22.814], [8.676, 6.424, 23.117], [1.675, 2.538, 24.57], [1.97, 8.321, 18.789], [0.344, 0.891, 16.058], [8.676, 10.235, 24.634], [10.427, 5.308, 22.824], [6.916, 7.841, 20.484], [10.425, 9.087, 24.212], [1.787, 10.475, 19.216], [0.914, 9.533, 20.719], [5.176, 2.537, 24.572], [10.418, 2.583, 22.619], [8.862, 5.326, 19.225], [5.176, 4.977, 24.635], [10.47, 7.891, 20.452], [10.417, 7.834, 22.631], [8.673, 7.792, 24.592], [8.742, 6.704, 20.973], [6.924, 2.581, 22.617], [1.922, 6.139, 16.522], [8.675, 1.171, 23.102], [6.983, 2.745, 20.394], [5.178, 6.419, 23.113], [6.927, 3.83, 24.205], [8.784, 0.687, 16.972], [5.148, 6.618, 21.049], [8.713, 3.902, 20.713], [5.239, 10.444, 19.316], [3.426, 9.086, 24.209], [6.928, 5.306, 22.822], [1.677, 10.233, 24.631], [10.438, 2.608, 20.478], [5.175, 10.233, 24.632], [1.673, 7.791, 24.584], [8.678, 4.979, 24.638], [5.149, 5.487, 19.036], [3.467, 2.634, 20.411], [6.926, 9.085, 24.211], [0.123, 3.974, 18.966], [1.676, 6.42, 23.114], [6.927, 0.053, 22.817], [3.424, 7.831, 22.628], [0.128, 6.38, 19.042], [6.953, 9.815, 20.265], [6.844, 1.387, 18.925], [1.725, 4.019, 20.947], [2.302, 5.738, 14.446], [7.582, 3.8, 18.514], [3.362, 2.741, 16.618], [1.395, 2.374, 16.776], [2.961, 3.837, 14.889], [8.621, 7.64, 15.729], [1.36, 10.017, 17.157], [1.85, 8.029, 16.841], [3.189, 9.726, 12.98], [7.608, 3.54, 15.84], [9.031, 0.38, 12.786], [10.08, 6.702, 12.06], [7.414, 0.889, 13.882], [6.747, 7.874, 16.344], [5.676, 4.916, 17.177], [4.851, 6.498, 11.453], [3.426, 0.914, 15.65], [1.663, 5.16, 19.478], [7.821, 1.684, 15.592], [5.623, 9.974, 17.457], [8.394, 5.712, 17.114], [5.175, 1.473, 20.954], [1.918, 8.239, 14.812]]}, "structure_after_r2SCAN": {"cell_angstrom": [10.5, 10.5, 30.0], "elements": "O Si Si Si O O O Si O O O Si Si O Si O Si Si Si O Si O O Si O O O Si Si O O O O O Si O O Si O O Si O O O O Si O O Si O O O O Si O Si O O O Si Si O O Si O O O O O O O O O O O O O O O Hf O O O Hf O O O Hf O O Hf O Hf O O O O Hf O O O Hf O O Hf O O Hf Hf Hf O O O Hf O Hf O O O O O Hf Hf Hf Hf O O O Hf Hf O O Hf O O O Hf Hf Hf O Hf O O O O O O Po O Po O O Ta O Ta O O Po O O O O Po O Ta Ta O O O O", "tags": "00111100000110111001000110100110001110100111110011010100111110001101111012212111111212121221211121122221122121122121221212122111122212221121222111111111111111111111111111", "positions_angstrom": [[3.377, 3.662, 6.04], [4.443, 4.417, 7.023], [7.252, 6.705, 9.138], [3.947, 0.822, 12.157], [8.905, 9.281, 14.321], [1.071, 0.444, 14.153], [4.053, 10.207, 8.488], [3.452, 9.07, 7.485], [10.32, 10.194, 5.853], [0.429, 7.787, 7.136], [9.6, 4.135, 7.351], [5.494, 9.256, 16.242], [5.01, 9.863, 9.786], [0.727, 4.237, 5.396], [5.05, 1.05, 14.701], [4.702, 0.592, 10.78], [1.868, 9.697, 13.508], [1.226, 7.245, 8.485], [0.24, 4.218, 8.47], [0.946, 9.096, 12.297], [5.361, 7.169, 6.968], [0.87, 9.965, 8.308], [9.397, 2.346, 5.362], [7.481, 4.979, 16.831], [0.824, 1.36, 10.071], [4.699, 8.564, 6.581], [8.561, 2.121, 11.472], [9.644, 3.925, 5.764], [10.428, 0.563, 8.983], [5.37, 9.965, 14.78], [9.175, 10.392, 9.695], [4.219, 6.012, 6.901], [7.773, 5.666, 7.995], [6.551, 6.678, 5.976], [1.567, 2.433, 11.048], [4.655, 4.349, 11.277], [9.943, 3.884, 9.873], [0.819, 9.331, 6.808], [4.977, 1.515, 13.169], [2.749, 7.837, 8.323], [1.814, 3.294, 6.242], [8.262, 7.934, 9.504], [2.67, 1.75, 11.947], [3.777, 1.88, 18.514], [8.619, 6.566, 14.239], [0.987, 7.599, 11.597], [6.019, 4.172, 6.631], [0.948, 5.666, 8.581], [7.918, 9.442, 10.028], [6.572, 9.975, 9.33], [9.992, 1.498, 7.73], [2.252, 6.799, 12.276], [1.41, 1.772, 5.832], [3.645, 4.426, 10.018], [2.364, 9.515, 6.357], [7.235, 5.285, 6.486], [4.748, 8.506, 10.62], [2.236, 3.683, 10.293], [0.856, 7.762, 10.006], [9.52, 3.417, 11.405], [9.623, 5.818, 13.203], [4.112, 3.984, 8.548], [5.928, 7.349, 8.496], [10.37, 1.303, 6.148], [6.724, 6.08, 10.54], [0.451, 2.989, 12.067], [1.483, 3.366, 7.84], [7.791, 9.592, 11.656], [4.004, 8.609, 16.581], [8.953, 4.603, 12.376], [3.542, 6.077, 9.937], [8.346, 4.826, 5.369], [10.405, 8.304, 16.381], [3.738, 5.879, 22.55], [10.736, 0.628, 22.547], [8.997, 1.908, 20.627], [7.236, 8.407, 22.36], [5.536, 4.416, 19.975], [3.639, 6.826, 18.848], [3.777, 8.382, 20.19], [7.261, 6.84, 18.944], [0.396, 5.31, 14.147], [10.678, 1.792, 18.662], [10.737, 4.405, 23.936], [2.029, 2.058, 20.583], [8.986, 3.112, 24.307], [3.302, 4.442, 18.44], [1.987, 1.742, 22.83], [3.647, 10.362, 20.007], [5.486, 8.364, 24.315], [3.738, 4.404, 23.932], [6.01, 2.073, 15.534], [5.489, 1.741, 22.83], [9.666, 2.284, 14.649], [1.968, 7.234, 20.694], [5.486, 8.891, 19.174], [3.736, 3.153, 22.346], [8.853, 0.679, 18.925], [9.019, 9.139, 19.102], [1.991, 5.552, 24.366], [3.737, 0.626, 22.544], [8.987, 6.997, 22.847], [1.986, 3.111, 24.3], [2.117, 8.864, 18.663], [0.581, 1.415, 15.815], [8.987, 10.808, 24.364], [10.738, 5.881, 22.554], [7.266, 8.436, 20.2], [10.736, 9.661, 23.942], [1.979, 11.044, 18.947], [0.625, 10.328, 20.212], [5.487, 3.11, 24.302], [10.73, 3.157, 22.349], [9.113, 5.868, 18.991], [5.488, 5.551, 24.365], [10.719, 8.42, 20.179], [10.728, 8.408, 22.361], [8.984, 8.365, 24.322], [9.04, 7.214, 20.724], [7.236, 3.155, 22.347], [2.014, 6.579, 16.645], [8.986, 1.744, 22.832], [7.273, 3.25, 20.123], [5.489, 6.993, 22.843], [7.238, 4.404, 23.935], [9.006, 0.973, 16.765], [5.45, 7.148, 20.777], [8.998, 4.438, 20.456], [5.475, 10.988, 19.096], [3.737, 9.66, 23.939], [7.239, 5.88, 22.552], [1.988, 10.807, 24.361], [10.721, 3.192, 20.178], [5.486, 10.806, 24.362], [1.984, 8.365, 24.314], [8.989, 5.553, 24.368], [5.454, 6.002, 18.803], [3.737, 3.212, 20.126], [7.237, 9.659, 23.941], [0.384, 4.554, 18.669], [1.987, 6.994, 22.844], [7.238, 0.626, 22.547], [3.735, 8.404, 22.358], [0.355, 6.938, 18.774], [7.194, 10.418, 20.084], [7.186, 1.877, 18.64], [2.034, 4.603, 20.592], [2.216, 6.072, 14.408], [7.78, 4.338, 18.33], [3.655, 3.181, 16.376], [1.676, 2.91, 16.45], [3.284, 4.356, 14.661], [8.722, 7.964, 15.555], [1.493, 10.504, 16.961], [1.982, 8.488, 16.707], [3.323, 9.996, 12.882], [7.843, 3.904, 15.706], [9.007, 0.396, 12.666], [10.132, 6.883, 12.114], [7.559, 1.028, 13.904], [6.882, 8.342, 16.195], [5.915, 5.412, 16.923], [4.888, 6.527, 11.36], [3.59, 1.367, 15.404], [1.943, 5.738, 19.101], [7.997, 2.02, 15.479], [5.784, 10.512, 17.218], [8.617, 6.163, 16.873], [5.445, 2.014, 20.674], [2.044, 8.607, 14.723]]}, "run_times": ["melt and quench of 2 cells with the learned potential PET-MAD, 64 runs (170 atoms): 2,126 to 9,686 s each on 4 vCPUs (AMD EPYC, Intel Xeon).", "r²SCAN relaxation, 126 runs (170 atoms): 477 to 2,727 s each on 16 vCPUs (AMD EPYC, Intel Xeon).", "HSE06 single point, 4 runs (170 atoms): 732 to 1,342 s each on 16 vCPUs (AMD EPYC, Intel Xeon)."]}